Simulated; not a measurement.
{"formula": "Rb2Cd2(SO4)3", "space_group": "P2_13", "property": "Bader charges", "method": {"name": "r²SCAN, with Bader's analysis of the density", "program": "our DFT code", "known_error": "In our tests on over 100 crystals, our DFT code's and VASP's mean charges of an element differed by 0.01 e in the median, and by about 0.3 e at most, in perchlorates, where our DFT code's match a calculation with all the electrons."}, "notes": ["A Bader charge is not an oxidation state: in a salt it's usually smaller, and in an alloy it also counts how the atoms share the space.", "Our own script averages the atoms' charges, and gives any maximum of the density on a bond between two like atoms of a non-metal or metalloid to those atoms.", "The remaining notes are on the crystal's structure and ground state.", "The gap in r²SCAN is typically 20 to 30% too narrow, by our tests."], "structure": {"cell": {"a": 10.402}, "sites": [["Rb", "4a", 0.0653, 0.0653, 0.0653], ["Rb", "4a", 0.3047, 0.3047, 0.3047], ["Cd", "4a", 0.5836, 0.5836, 0.5836], ["Cd", "4a", 0.8356, 0.8356, 0.8356], ["S", "12b", 0.0242, 0.7364, 0.1267], ["O", "12b", 0.0075, 0.599, 0.156], ["O", "12b", -0.0037, 0.8115, 0.2449], ["O", "12b", 0.0259, 0.9344, 0.78], ["O", "12b", 0.0827, 0.1579, 0.7614]], "relaxed_in": "r²SCAN", "starting_structure": "a measured one from the Crystallography Open Database"}, "values": {"mean_charges_e": {"Rb": 0.91, "Cd": 1.51, "S": 4.08, "O": -1.42}, "mean_basin_volumes_Å3": {"Rb": 25.8, "Cd": 14.3, "S": 3.5, "O": 15.9}}, "ground_state": {"method": "r²SCAN", "program": "our DFT code", "energy_above_hull_meV_per_atom": 0, "magnetic_order": "none"}, "run_times": {"this_property": ["Our DFT code, r²SCAN single point with Bader charges (76 atoms, 32 k-points): 89 s on 16 vCPUs (Intel Xeon)."]}}